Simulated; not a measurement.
{"formula": "ScPaTe4", "space_group": "P2/m", "property": "orbital make-up of the electronic states", "method": {"name": "r²SCAN+rVV10, with Löwdin's projections of the states", "program": "our DFT code", "known_error": "In our tests on 61 crystals, our DFT code and VASP agreed within 0.05 eV on a centre and 1 point on a share nine times in ten, but another choice of orbitals often changes a share by 10 to 60% of itself, and typically moves a centre by 0.1 eV, or by 0.3 for an early metal's d and 0.7 for a metal's p."}, "notes": ["Our DFT code projects the states on free atoms' orbitals, made orthogonal by Löwdin's method, and our own script averages over energy, so counts and shares are approximate.", "A shell's centre is the mean energy of the middle 80% of its filled states, over all its element's atoms, and its marks are the means around their 10% and 90% points. Its count includes its share of the bonds, so a formally empty shell has one too.", "Energies are from the valence-band top, and states are counted down to −12 eV, or −17 for Sc 3d, Pa 6d, Te 5s and Te 5p. A shell may have gaps between its marks, so its centre is a mean and needn't be a level. Weight in a distant band can pull a mark far out, and the centre too.", "In reality the 5f states of Pa are much changed by spin–orbit coupling and by correlation, which are left out, so their figures are only a rough guide.", "The shares of the highest filled and the lowest empty state are means over any states that are degenerate with them. Those within 0.3 eV can differ, since a flatter band nearby can outweigh that state.", "The rest of the states lies in shells that aren't named, such as most elements' outer s, or in no orbital, as between the atoms. Most metals' empty p shells aren't projected on, so their neighbours' counts and shares take in part of that weight.", "The d shells of Sc and Pa are wide enough to take in part of the neighbours' states, so their weight in the filled states can be too high.", "These states are calculated without spin–orbit coupling, which would split Te 5p.", "The remaining notes are on the crystal's structure and ground state.", "Few compounds of Pa have been made, so a missing competing phase is likelier than usual.", "Without spin–orbit coupling, a narrow gap in r²SCAN+rVV10 of a compound of Sb, Te, Hg or Tl can be too wide as well as too narrow.", "With spin–orbit coupling a gap in r²SCAN+rVV10 is usually too narrow, so it needn't be nearer the real one than the gap without."], "values": {"filled_shells": {"Sc 3d": {"electrons_per_atom": 1.7, "centre_eV": -1.68, "lower_mark_eV": null, "upper_mark_eV": -0.8}, "Pa 6d": {"electrons_per_atom": 2.9, "centre_eV": null, "lower_mark_eV": null, "upper_mark_eV": -1.2}, "Pa 5f": {"electrons_per_atom": 1.6, "centre_eV": -0.95, "lower_mark_eV": -2.5, "upper_mark_eV": -0.3}, "Te 5s": {"electrons_per_atom": 1.7, "centre_eV": -10.2, "lower_mark_eV": -10.7, "upper_mark_eV": -8.3}, "Te 5p": {"electrons_per_atom": 4.3, "centre_eV": -1.81, "lower_mark_eV": -3.2, "upper_mark_eV": -0.6}}, "shares_within_0.3_eV_of_the_valence_band_top_percent": {"Te 5p": 69, "Pa 5f": 24, "Pa 6d": 2, "Sc 3d": 2, "Te 5s": 1, "the rest": 1}, "shares_within_0.3_eV_of_the_conduction_band_bottom_percent": {"Pa 5f": 89, "Sc 3d": 4, "Pa 6d": 4, "Te 5p": 2, "the rest": 1}, "shares_of_the_highest_filled_state_percent": {"Te 5p": 76, "Pa 5f": 16, "Pa 6d": 4, "Te 5s": 2, "Sc 3d": 1, "the rest": 1}, "shares_of_the_lowest_empty_state_percent": {"Pa 5f": 88, "Sc 3d": 10, "Te 5p": 1, "the rest": 1}}, "structure": {"cell": {"a": 6.737, "b": 4.246, "c": 7.183, "beta": 90.28}, "sites": [["Sc", "1a", 0, 0, 0], ["Pa", "1f", 0, 0.5, 0.5], ["Te", "2m", 0.2608, 0, 0.673], ["Te", "2n", 0.2501, 0.5, 0.1618]], "relaxed_in": "r²SCAN+rVV10", "starting_structure": "a calculated one from the Alexandria database"}, "ground_state": {"method": "r²SCAN+rVV10", "program": "our DFT code", "energy_above_hull_meV_per_atom": 26, "magnetic_order": "none"}, "notes_on_the_results": {"notes": ["Part of Pa 6d lies far down, among the s bands, which pull its lower mark down to −10.3 eV, and can pull its centre too, which comes out at −3.18 eV, so neither is given as a value.", "Part of Sc 3d lies far down, among the s bands, which pull its lower mark down to −6.1 eV, so that isn't given as a value."]}, "run_times": {"this_property": ["Our DFT code, r²SCAN+rVV10 single point with density of states (6 atoms, 140 k-points, 936-point k-mesh for the density of states): 21 s on 16 vCPUs (Intel Xeon)."]}}